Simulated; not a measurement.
{"formula": "NiGa2S4", "space_group": "C2", "property": "orbital make-up of the electronic states", "method": {"name": "r²SCAN, with Löwdin's projections of the states", "program": "our DFT code", "known_error": "In our tests on 61 crystals, our DFT code and VASP agreed within 0.05 eV on a centre and 1 point on a share nine times in ten, but another choice of orbitals often changes a share by 10 to 60% of itself, and typically moves a centre by 0.1 eV, or by 0.3 for an early metal's d and 0.7 for a metal's p."}, "notes": ["Our DFT code projects the states on free atoms' orbitals, made orthogonal by Löwdin's method, and our own script averages over energy, so counts and shares are approximate.", "A shell's centre is the mean energy of the middle 80% of its filled states, over all its element's atoms, and its marks are the means around their 10% and 90% points. Its count includes its share of the bonds, so a formally empty shell has one too.", "Energies are from the valence-band top, and states are counted down to −12 eV, or −17 for Ga 4s, Ga 4p and S 3p. A shell may have gaps between its marks, so its centre is a mean and needn't be a level. Weight in a distant band can pull a mark far out, and the centre too.", "The shares of the highest filled and the lowest empty state are means over any states that are degenerate with them. Those within 0.3 eV can differ, since a flatter band nearby can outweigh that state.", "The rest of the states lies in shells that aren't named, such as most elements' outer s, or in no orbital, as between the atoms. Most metals' empty p shells aren't projected on, so their neighbours' counts and shares take in part of that weight.", "The remaining notes are on the crystal's structure and ground state.", "r²SCAN can choose the wrong magnetic order, or give one to a crystal that really has none."], "caution": "The crystal's structure or ground state is in some doubt; see the notes after the results.", "values": {"filled_shells": {"Ni 3d": {"electrons_per_atom": 8.4, "centre_eV": -2.76, "lower_mark_eV": -4.6, "upper_mark_eV": -1.0}, "Ga 4s": {"electrons_per_atom": 1.0, "centre_eV": -8.05, "lower_mark_eV": -13.9, "upper_mark_eV": -4.5}, "Ga 4p": {"electrons_per_atom": 1.7, "centre_eV": null, "lower_mark_eV": null, "upper_mark_eV": -2.1}, "S 3p": {"electrons_per_atom": 4.6, "centre_eV": -3.06, "lower_mark_eV": -6.0, "upper_mark_eV": -1.0}}, "shares_within_0.3_eV_of_the_valence_band_top_percent": {"S 3p": 60, "Ni 3d": 35, "Ga 4p": 1, "the rest": 4}, "shares_within_0.3_eV_of_the_conduction_band_bottom_percent": {"Ni 3d": 66, "S 3p": 25, "Ga 4p": 3, "Ga 4s": 1, "the rest": 5}, "shares_of_the_highest_filled_state_percent": {"S 3p": 63, "Ni 3d": 33, "the rest": 3}, "shares_of_the_lowest_empty_state_percent": {"Ni 3d": 66, "S 3p": 22, "Ga 4p": 6, "the rest": 6}}, "structure": {"cell": {"a": 7.364, "b": 10.14, "c": 5.288, "beta": 133.08}, "sites": [["Ni", "2a", 0, 0, 0], ["Ga", "2a", 0, 0.4832, 0], ["Ga", "2b", 0, 0.7386, 0.5], ["S", "4c", 0.244, 0.8572, 0.0029], ["S", "4c", 0.2492, 0.6098, 0.489]], "relaxed_in": "r²SCAN", "starting_structure": "a calculated one from the Alexandria database"}, "ground_state": {"method": "r²SCAN", "program": "our DFT code", "energy_above_hull_meV_per_atom": 52, "magnetic_order": "antiferromagnetic"}, "notes_on_the_results": {"notes": ["Part of Ga 4p lies far down, among the s bands, which pull its lower mark down to −13.3 eV, and can pull its centre too, which comes out at −6.60 eV, so neither is given as a value.", "The remaining notes are on the crystal's structure and ground state.", "The crystal's relaxation began in space group I-4 with 7 atoms in the primitive cell, and didn't keep that symmetry.", "The crystal lies 52 meV per atom above another structure of this formula, one from the Materials Project in space group P-3m1.", "Without a U, the gap in r²SCAN of a compound with moments on an open d shell can be several times too narrow."]}, "run_times": {"this_property": ["Our DFT code, r²SCAN single point with density of states (28 atoms, 75 k-points, 324-point k-mesh for the density of states, spin-polarised): 3.4 min on 16 vCPUs (Intel Xeon)."]}}